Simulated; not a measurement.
{"series": "on several surfaces: CoCp(CO)₂ dissociates at its bond to CO", "what_changes": "the surface", "about": "These values are gathered from the members' own records, and the series may have further members that aren't given here. A pair of members is compared in the methods that have both. The methods disagree on it if two put it in opposite orders, each by more than any stated margin, and it's otherwise too close to tell if one is within that margin. Signs are counted likewise. A percentage is null where the mean size is within the margin. Agreement between methods doesn't show that they're right.", "quantities": [{"quantity": "the barrier from the lowest earlier minimum on the surface to the saddle, in eV"}, {"quantity": "the largest rise on the whole way from the reactants to the products, any desorption included, in eV"}, {"quantity": "the saddle's energy from the gas, in eV", "methods_and_checks": [{"for": ["bare Ag(111)", "bare Al(111)", "bare Au(111)", "bare Cu(100)", "bare Cu(110)", "bare Cu(111)", "bare Ir(111)", "bare Mo(110)", "bare Nb(110)", "bare Pt(111)", "bare Re(0001)", "bare Rh(111)", "bare Ru(0001)", "bare Ta(110)", "bare TiN(100)", "bare W(110)"], "about": "Plane-wave PAW DFT on slabs in the DFT code, with no zero-point terms. A learned potential proposed the structures, r²SCAN+rVV10 converged them, and any other method is a single point on those. This sort of step missed our check against measurements. Against 10 barriers from the gas to the dissociation of H₂, CH₄ and NH₃ on elemental metals, derived from experiments, r²SCAN+rVV10 was off by 0.34 eV on average (55% of their mean size), and too low in 9. Of 24 differences over 0.3 eV between those cases, r²SCAN+rVV10 had the right sign in 24, and was off by 0.26 eV (35%) on average. Most of the references are for a rigid face, where ours relaxes. That of H₂ on Ru is on the way in from the gas, where ours is a later saddle. No precursor was checked. RPBE has no dispersion term, so can put a state that dispersion binds, as it does a large adsorbed molecule, far too high. The methods' agreement is therefore also counted without it."}, {"for": ["bare Co(0001)", "bare Ni(111)", "bare Pd(111)", "bare Ti(0001)"], "about": "Plane-wave PAW DFT on slabs in the DFT code, with no zero-point terms. A learned potential proposed the structures, r²SCAN+rVV10 converged them, and any other method is a single point on those. This sort of step missed our check against measurements. Against 10 barriers from the gas to the dissociation of H₂, CH₄ and NH₃ on elemental metals, derived from experiments, r²SCAN+rVV10 was off by 0.34 eV on average (55% of their mean size), and too low in 9. Of 24 differences over 0.3 eV between those cases, r²SCAN+rVV10 had the right sign in 24, and was off by 0.26 eV (35%) on average. Most of the references are for a rigid face, where ours relaxes. That of H₂ on Ru is on the way in from the gas, where ours is a later saddle. No precursor was checked. The methods' agreement is therefore also counted without them."}], "members": [{"member": "bare Ag(111)", "r²SCAN+rVV10": -0.08, "rev-vdW-DF2": 0.32, "RPBE": 1.68}, {"member": "bare Al(111)", "note": "Its own record lists a doubt.", "r²SCAN+rVV10": -0.26, "rev-vdW-DF2": -0.38, "RPBE": 0.86}, {"member": "bare Au(111)", "r²SCAN+rVV10": -0.46, "rev-vdW-DF2": 0.0, "RPBE": 1.58}, {"member": "bare Co(0001)", "r²SCAN+rVV10": -2.52, "rev-vdW-DF2": -2.39, "RPBE": -0.49}, {"member": "bare Cu(100)", "note": "Its own record lists a doubt.", "r²SCAN+rVV10": -1.48, "rev-vdW-DF2": -0.99, "RPBE": 0.62}, {"member": "bare Cu(110)", "note": "Its own record lists a doubt.", "r²SCAN+rVV10": -1.7, "rev-vdW-DF2": -1.09, "RPBE": 0.63}, {"member": "bare Cu(111)", "note": "Its own record lists a doubt.", "r²SCAN+rVV10": -1.07, "rev-vdW-DF2": -0.6, "RPBE": 1.01}, {"member": "bare Ir(111)", "note": "A path with no barrier was found."}, {"member": "bare Mo(110)", "r²SCAN+rVV10": -4.26, "rev-vdW-DF2": -3.87, "RPBE": -1.93}, {"member": "bare Nb(110)", "note": "Its own record lists a doubt.", "r²SCAN+rVV10": -5.38, "rev-vdW-DF2": -4.73, "RPBE": -2.74}, {"member": "bare Ni(111)", "r²SCAN+rVV10": -2.72, "rev-vdW-DF2": -2.35, "RPBE": -0.36}, {"member": "bare Pd(111)", "note": "Its own record lists a doubt.", "r²SCAN+rVV10": -2.58, "rev-vdW-DF2": -2.2, "RPBE": -0.32}, {"member": "bare Pt(111)", "note": "Its own record lists a doubt.", "r²SCAN+rVV10": -2.89, "rev-vdW-DF2": -2.29, "RPBE": -0.51}, {"member": "bare Re(0001)", "note": "A path with no barrier was found."}, {"member": "bare Rh(111)", "note": "Its own record lists a doubt.", "r²SCAN+rVV10": -3.22, "rev-vdW-DF2": -2.76, "RPBE": -0.99}, {"member": "bare Ru(0001)", "note": "A path with no barrier was found."}, {"member": "bare Ta(110)", "note": "Its own record lists a doubt.", "r²SCAN+rVV10": -6.38, "rev-vdW-DF2": -5.41, "RPBE": -3.46}, {"member": "bare Ti(0001)", "note": "Its own record lists a doubt. The program warned of one of its states in rev-vdW-DF2.", "r²SCAN+rVV10": -6.59, "rev-vdW-DF2": -6.83, "RPBE": -4.31}, {"member": "bare TiN(100)", "note": "Its own record lists a doubt. On a finer k-mesh, r²SCAN+rVV10 gives -1.01 eV. The program warned of one of its states in RPBE.", "r²SCAN+rVV10": -1.04, "rev-vdW-DF2": -0.68, "RPBE": 0.76}, {"member": "bare W(110)", "note": "A path with no barrier was found."}], "agreement": {"margin": 0.03, "rev-vdW-DF2 against r²SCAN+rVV10": {"on_each_member's_sign": {"agree": 14, "disagree": 1, "too_close_to_tell": 1}, "on_each_pair's_order": {"agree": 114, "disagree": 5, "too_close_to_tell": 1}, "mean_difference": 0.399, "mean_absolute_difference_as_percent_of_the_mean_size": 16.7, "mean_absolute_difference_in_changes_between_members_as_percent_of_their_mean_size": 13.0}, "RPBE against r²SCAN+rVV10": {"on_each_member's_sign": {"agree": 9, "disagree": 7}, "on_each_pair's_order": {"agree": 113, "disagree": 4, "too_close_to_tell": 3}, "mean_difference": 2.17, "mean_absolute_difference_as_percent_of_the_mean_size": 81.3, "mean_absolute_difference_in_changes_between_members_as_percent_of_their_mean_size": 18.1}}}, {"quantity": "the adsorption energy, in eV", "methods_and_checks": [{"for": ["bare Ag(111)", "bare Al(111)", "bare Au(111)", "bare Cu(100)", "bare Cu(110)", "bare Cu(111)", "bare Mo(110)", "bare Nb(110)", "bare Pt(111)", "bare Re(0001)", "bare Rh(111)", "bare Ta(110)", "bare TiN(100)", "bare W(110)"], "about": "Plane-wave PAW DFT on slabs in the DFT code, with no zero-point terms. A learned potential proposed the structures, r²SCAN+rVV10 converged them, and any other method is a single point on those. This sort of step missed our check against measurements. Against 10 barriers from the gas to the dissociation of H₂, CH₄ and NH₃ on elemental metals, derived from experiments, r²SCAN+rVV10 was off by 0.34 eV on average (55% of their mean size), and too low in 9. Of 24 differences over 0.3 eV between those cases, r²SCAN+rVV10 had the right sign in 24, and was off by 0.26 eV (35%) on average. Most of the references are for a rigid face, where ours relaxes. That of H₂ on Ru is on the way in from the gas, where ours is a later saddle. No precursor was checked. RPBE has no dispersion term, so can put a state that dispersion binds, as it does a large adsorbed molecule, far too high. The methods' agreement is therefore also counted without it."}, {"for": ["bare Co(0001)", "bare Ni(111)", "bare Pd(111)", "bare Ti(0001)"], "about": "Plane-wave PAW DFT on slabs in the DFT code, with no zero-point terms. A learned potential proposed the structures, r²SCAN+rVV10 converged them, and any other method is a single point on those. This sort of step missed our check against measurements. Against 10 barriers from the gas to the dissociation of H₂, CH₄ and NH₃ on elemental metals, derived from experiments, r²SCAN+rVV10 was off by 0.34 eV on average (55% of their mean size), and too low in 9. Of 24 differences over 0.3 eV between those cases, r²SCAN+rVV10 had the right sign in 24, and was off by 0.26 eV (35%) on average. Most of the references are for a rigid face, where ours relaxes. That of H₂ on Ru is on the way in from the gas, where ours is a later saddle. No precursor was checked. The methods' agreement is therefore also counted without them."}], "members": [{"member": "bare Ag(111)", "r²SCAN+rVV10": -0.79, "rev-vdW-DF2": -0.52, "RPBE": 0.51}, {"member": "bare Al(111)", "note": "Its own record lists a doubt.", "r²SCAN+rVV10": -1.32, "rev-vdW-DF2": -1.41, "RPBE": -0.07}, {"member": "bare Au(111)", "r²SCAN+rVV10": -1.11, "rev-vdW-DF2": -0.78, "RPBE": 0.83}, {"member": "bare Co(0001)", "r²SCAN+rVV10": -2.73, "rev-vdW-DF2": -2.52, "RPBE": -0.53}, {"member": "bare Cu(100)", "note": "Its value was withheld."}, {"member": "bare Cu(110)", "note": "Its value was withheld."}, {"member": "bare Cu(111)", "note": "Its own record lists a doubt.", "r²SCAN+rVV10": -1.33, "rev-vdW-DF2": -0.89, "RPBE": 0.69}, {"member": "bare Mo(110)", "r²SCAN+rVV10": -4.54, "rev-vdW-DF2": -4.11, "RPBE": -2.06}, {"member": "bare Nb(110)", "note": "Its own record lists a doubt.", "r²SCAN+rVV10": -5.99, "rev-vdW-DF2": -5.27, "RPBE": -3.18}, {"member": "bare Ni(111)", "r²SCAN+rVV10": -2.85, "rev-vdW-DF2": -2.4, "RPBE": -0.37}, {"member": "bare Pd(111)", "note": "Its own record lists a doubt.", "r²SCAN+rVV10": -2.87, "rev-vdW-DF2": -2.46, "RPBE": -0.64}, {"member": "bare Pt(111)", "note": "Its own record lists a doubt.", "r²SCAN+rVV10": -3.16, "rev-vdW-DF2": -2.65, "RPBE": -0.86}, {"member": "bare Re(0001)", "r²SCAN+rVV10": -3.94, "rev-vdW-DF2": -3.4, "RPBE": -1.45}, {"member": "bare Rh(111)", "note": "Its own record lists a doubt.", "r²SCAN+rVV10": -3.26, "rev-vdW-DF2": -2.82, "RPBE": -1.04}, {"member": "bare Ta(110)", "note": "Its own record lists a doubt.", "r²SCAN+rVV10": -6.79, "rev-vdW-DF2": -5.79, "RPBE": -3.75}, {"member": "bare Ti(0001)", "note": "Its own record lists a doubt. The program warned of one of its states in rev-vdW-DF2.", "r²SCAN+rVV10": -7.35, "rev-vdW-DF2": -7.55, "RPBE": -4.98}, {"member": "bare TiN(100)", "note": "Its own record lists a doubt. The program warned of one of its states in rev-vdW-DF2 and RPBE.", "r²SCAN+rVV10": -1.37, "rev-vdW-DF2": -0.94, "RPBE": 0.42}, {"member": "bare W(110)", "note": "Its own record lists a doubt.", "r²SCAN+rVV10": -4.69, "rev-vdW-DF2": -4.1, "RPBE": -2.06}], "agreement": {"margin": 0.03, "rev-vdW-DF2 against r²SCAN+rVV10": {"on_each_member's_sign": {"agree": 16, "disagree": 0}, "on_each_pair's_order": {"agree": 114, "disagree": 3, "too_close_to_tell": 3}, "mean_difference": 0.405, "mean_absolute_difference_as_percent_of_the_mean_size": 13.1, "mean_absolute_difference_in_changes_between_members_as_percent_of_their_mean_size": 12.9}, "RPBE against r²SCAN+rVV10": {"on_each_member's_sign": {"agree": 12, "disagree": 4}, "on_each_pair's_order": {"agree": 113, "disagree": 4, "too_close_to_tell": 3}, "mean_difference": 2.22, "mean_absolute_difference_as_percent_of_the_mean_size": 65.7, "mean_absolute_difference_in_changes_between_members_as_percent_of_their_mean_size": 23.2}}}, {"quantity": "the reaction energy, in eV", "methods_and_checks": [{"for": ["bare Ag(111)", "bare Al(111)", "bare Au(111)", "bare Cu(100)", "bare Cu(110)", "bare Cu(111)", "bare Ir(111)", "bare Mo(110)", "bare Nb(110)", "bare Pt(111)", "bare Re(0001)", "bare Rh(111)", "bare Ru(0001)", "bare Ta(110)", "bare TiN(100)", "bare W(110)"], "about": "Plane-wave PAW DFT on slabs in the DFT code, with no zero-point terms. A learned potential proposed the structures, r²SCAN+rVV10 converged them, and any other method is a single point on those. This sort of step missed our check against measurements. Against 10 barriers from the gas to the dissociation of H₂, CH₄ and NH₃ on elemental metals, derived from experiments, r²SCAN+rVV10 was off by 0.34 eV on average (55% of their mean size), and too low in 9. Of 24 differences over 0.3 eV between those cases, r²SCAN+rVV10 had the right sign in 24, and was off by 0.26 eV (35%) on average. Most of the references are for a rigid face, where ours relaxes. That of H₂ on Ru is on the way in from the gas, where ours is a later saddle. No precursor was checked. RPBE has no dispersion term, so can put a state that dispersion binds, as it does a large adsorbed molecule, far too high. The methods' agreement is therefore also counted without it."}, {"for": ["bare Co(0001)", "bare Ni(111)", "bare Pd(111)", "bare Ti(0001)"], "about": "Plane-wave PAW DFT on slabs in the DFT code, with no zero-point terms. A learned potential proposed the structures, r²SCAN+rVV10 converged them, and any other method is a single point on those. This sort of step missed our check against measurements. Against 10 barriers from the gas to the dissociation of H₂, CH₄ and NH₃ on elemental metals, derived from experiments, r²SCAN+rVV10 was off by 0.34 eV on average (55% of their mean size), and too low in 9. Of 24 differences over 0.3 eV between those cases, r²SCAN+rVV10 had the right sign in 24, and was off by 0.26 eV (35%) on average. Most of the references are for a rigid face, where ours relaxes. That of H₂ on Ru is on the way in from the gas, where ours is a later saddle. No precursor was checked. The methods' agreement is therefore also counted without them."}], "members": [{"member": "bare Ag(111)", "note": "In RPBE another of its products lies lower.", "r²SCAN+rVV10": -0.29, "rev-vdW-DF2": 0.06, "RPBE": 1.53}, {"member": "bare Al(111)", "note": "Its own record lists a doubt.", "r²SCAN+rVV10": -0.7, "rev-vdW-DF2": -0.74, "RPBE": 0.45}, {"member": "bare Au(111)", "r²SCAN+rVV10": -0.63, "rev-vdW-DF2": -0.2, "RPBE": 1.39}, {"member": "bare Co(0001)", "r²SCAN+rVV10": -3.14, "rev-vdW-DF2": -2.72, "RPBE": -1.07}, {"member": "bare Cu(100)", "note": "Its own record lists a doubt.", "r²SCAN+rVV10": -2.01, "rev-vdW-DF2": -1.39, "RPBE": 0.3}, {"member": "bare Cu(110)", "note": "Its own record lists a doubt.", "r²SCAN+rVV10": -2.29, "rev-vdW-DF2": -1.69, "RPBE": -0.08}, {"member": "bare Cu(111)", "note": "Its own record lists a doubt.", "r²SCAN+rVV10": -1.54, "rev-vdW-DF2": -1.06, "RPBE": 0.49}, {"member": "bare Ir(111)", "note": "Its own record lists a doubt.", "r²SCAN+rVV10": -3.69, "rev-vdW-DF2": -3.17, "RPBE": -1.38}, {"member": "bare Mo(110)", "r²SCAN+rVV10": -4.97, "rev-vdW-DF2": -4.46, "RPBE": -2.48}, {"member": "bare Nb(110)", "note": "Its own record lists a doubt.", "r²SCAN+rVV10": -6.15, "rev-vdW-DF2": -5.39, "RPBE": -3.38}, {"member": "bare Ni(111)", "r²SCAN+rVV10": -3.39, "rev-vdW-DF2": -3.08, "RPBE": -1.22}, {"member": "bare Pd(111)", "note": "Its own record lists a doubt.", "r²SCAN+rVV10": -3.37, "rev-vdW-DF2": -2.99, "RPBE": -1.21}, {"member": "bare Pt(111)", "note": "Its own record lists a doubt.", "r²SCAN+rVV10": -3.44, "rev-vdW-DF2": -2.86, "RPBE": -1.09}, {"member": "bare Re(0001)", "r²SCAN+rVV10": -4.27, "rev-vdW-DF2": -3.77, "RPBE": -2.12}, {"member": "bare Rh(111)", "note": "Its own record lists a doubt.", "r²SCAN+rVV10": -3.99, "rev-vdW-DF2": -3.5, "RPBE": -1.58}, {"member": "bare Ru(0001)", "r²SCAN+rVV10": -4.25, "rev-vdW-DF2": -3.76, "RPBE": -2.01}, {"member": "bare Ta(110)", "note": "Its own record lists a doubt.", "r²SCAN+rVV10": -6.99, "rev-vdW-DF2": -5.95, "RPBE": -3.94}, {"member": "bare Ti(0001)", "note": "Its own record lists a doubt. The program warned of one of its states in rev-vdW-DF2.", "r²SCAN+rVV10": -7.3, "rev-vdW-DF2": -7.54, "RPBE": -5.0}, {"member": "bare TiN(100)", "note": "Its own record lists a doubt.", "r²SCAN+rVV10": -1.39, "rev-vdW-DF2": -1.17, "RPBE": 0.47}, {"member": "bare W(110)", "note": "Its own record lists a doubt.", "r²SCAN+rVV10": -5.42, "rev-vdW-DF2": -4.77, "RPBE": -2.89}], "agreement": {"margin": 0.03, "rev-vdW-DF2 against r²SCAN+rVV10": {"on_each_member's_sign": {"agree": 19, "disagree": 1}, "on_each_pair's_order": {"agree": 185, "disagree": 3, "too_close_to_tell": 2}, "mean_difference": 0.454, "mean_absolute_difference_as_percent_of_the_mean_size": 13.9, "mean_absolute_difference_in_changes_between_members_as_percent_of_their_mean_size": 12.0}, "RPBE against r²SCAN+rVV10": {"on_each_member's_sign": {"agree": 14, "disagree": 6}, "on_each_pair's_order": {"agree": 182, "disagree": 3, "too_close_to_tell": 5}, "mean_difference": 2.22, "mean_absolute_difference_as_percent_of_the_mean_size": 64.1, "mean_absolute_difference_in_changes_between_members_as_percent_of_their_mean_size": 17.1}}}]}